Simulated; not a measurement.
{"formula": "CeMn2Si2", "space_group": "I4/mmm", "property": "plasma frequency and Fermi velocity", "method": {"name": "r²SCAN", "program": "The DFT code and BoltzTraP2 26.3.1", "known_error": "In our tests on 28 metals, its plasma frequencies missed the measured ones by 13% in the median and were mostly too high, most of all in the magnets Fe and FeSn, at 1.7 and 2.6 times the measured."}, "notes": ["BoltzTraP2 interpolated the bands from 210 irreducible k-points. The sums over the Fermi surface are at 300 K, without spin–orbit coupling. The plasma frequency is Drude's, unscreened. All electrons are taken to have one mean free path λ, which isn't calculated. Correlations that make electrons heavier are left out.", "These are the figures of the magnetic order that is given, and can change much with that order.", "Where Ce's 4f states lie at the Fermi level, their correlation can make the real velocity and plasma frequency far lower.", "The remaining notes are on the crystal's structure and ground state.", "r²SCAN leaves the 4f electron of trivalent Ce at the Fermi level, which can make an insulator a metal. A partly filled 4f shell has several states in r²SCAN, and a calculation can end in one that is up to 0.1 eV per atom above the lowest.", "r²SCAN can give a metal moments that are too large, or that the real one lacks, and can choose the wrong order.", "r²SCAN's large moments on Mn made several metals' volumes over 5% too large in our tests."], "caution": "The crystal's structure or ground state is in some doubt; see the notes after the results.", "structure": {"cell": {"a": 4.134, "c": 10.425}, "sites": [["Ce", "2a", 0, 0, 0], ["Mn", "4d", 0, 0.5, 0.25], ["Si", "4e", 0, 0, 0.3827]], "relaxed_in": "r²SCAN", "starting_structure": "a calculated one from the Materials Project"}, "values": {"plasma_frequency_eV": 2.23, "rms_fermi_velocity_1e5_m_per_s": 2.11, "resistivity_times_mean_free_path_1e-16_ohm_m2": 22.4, "lowest_plasma_frequency_eV": 2.0, "highest_plasma_frequency_eV": 2.63, "resistivity_times_mean_free_path_along_best_axis_1e-16_ohm_m2": 16.3, "resistivity_times_mean_free_path_along_worst_axis_1e-16_ohm_m2": 27.7, "spin_polarisation_of_current_percent": -19}, "ground_state": {"method": "r²SCAN", "program": "dft", "energy_above_hull_meV_per_atom": 0, "magnetic_order": "ferrimagnetic", "kind_of_order_is_decided_in_this_method": false}, "notes_on_the_results": {"notes": ["The plasma frequency is 2.00 eV in the ab plane and 2.63 along c, with a root mean square of 2.23.", "The resistivity times λ is 27.7 × 10⁻¹⁶ Ω m² in the ab plane and 16.3 along c, with a harmonic mean of 22.4.", "The mean plasma frequency is 1.42 eV for the majority spin and 1.72 eV for the minority spin, which add in squares. In these sums the two spins have 0.44 and 0.32 states per eV and atom, with root-mean-square velocities of 1.77 and 2.50 × 10⁵ m/s. With one relaxation time, the current's spin polarisation is 19%, in favour of the minority spin.", "The remaining notes are on the crystal's structure and ground state.", "The magnetic order is undecided, since the lowest states are too close to rank with confidence."]}, "run_times": {"this_property": ["r²SCAN single point with band energies (5 atoms, 972 k-points, bands at 89 k-points, spin-polarised): 82 s on 4 vCPUs (AMD EPYC).", "r²SCAN single point with band energies, 2 runs (5 atoms, 972 k-points, spin-polarised): 20 s (bands at 210 k-points) and 27 s (bands at 320 k-points) on 16 vCPUs (AMD EPYC).", "BoltzTraP2, band interpolation and Boltzmann transport, 2 runs (5 atoms, 7 bands): 4 s (89 irreducible k-points) and 5 s (210 irreducible k-points) on 4 vCPUs (AMD EPYC).", "Together these used 19 vCPU-minutes."]}}